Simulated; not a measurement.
{"formula": "MoCrRh6", "space_group": "P4/mmm", "property": "magnetic moments under pressure", "method": {"name": "r²SCAN, from cells of slightly less and more volume with the shape and atoms relaxed, at 0 K", "program": "dft", "known_error": "In our tests of r²SCAN on three strongly magnetic metals, the net moment's fall with pressure was within 12% of the measured one in two of them, but three times too small in YFe₂, and in 29 crystals whose d ln m/d ln V was 1 or more, another meta-GGA found no magnetic order in half, and typically differed by a factor of two in the rest."}, "notes": ["The remaining notes are on the crystal's structure and ground state.", "r²SCAN puts the magnetic metals Cr, Fe and Co too low in energy beside many of their compounds, so one that has been made can seem unstable, most of all where that element is among its competing phases.", "r²SCAN can give a metal moments that are too large, or that the real one lacks, and can choose the wrong order."], "structure": {"cell": {"a": 5.388, "c": 3.811}, "sites": [["Mo", "1a", 0, 0, 0], ["Cr", "1c", 0.5, 0.5, 0], ["Rh", "2f", 0, 0.5, 0], ["Rh", "4k", 0.2488, 0.2488, 0.5]], "relaxed_in": "r²SCAN", "starting_structure": "a calculated one from the Alexandria database"}, "values": {"log_moment_slope_with_log_volume": 1.59, "hydrostatic_bulk_modulus_GPa": 260}, "ground_state": {"method": "r²SCAN", "program": "dft", "energy_above_hull_meV_per_atom": 14, "magnetic_order": "ferromagnetic"}, "notes_on_the_results": {"notes": ["With 2% less and more volume (steps of 0.02 in ln V), and the shape and atoms relaxed, in the same magnetic order, the pressure changes by +5.48 and −4.94 GPa, which is a bulk modulus of 260 GPa. Each 1% of volume changes a by 0.34% and c by 0.31%.", "The integral of the spin density's size, which is 0.53 μB per atom, changes by −3.18% when squeezed and by +3.18% when stretched, so d ln m/d ln V is 1.59. The net moment changes by −0.036 and +0.032 μB per formula unit."]}, "run_times": {"this_property": ["r²SCAN relaxation in a fixed cell, 5 runs (8 atoms, 784 k-points, spin-polarised): from 15 s to 25 s (both of those: 3 steps) on 16 vCPUs, summing to 99 s."]}}